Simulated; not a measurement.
{"formula": "Y3TaO7", "space_group": "Cmcm", "property": "effective masses", "method": {"name": "r²SCAN without spin–orbit coupling or phonons, as the bare bands' conductivity masses, averaged over each edge's carriers at 300 K", "program": "The DFT code and BoltzTraP2 26.3.1", "known_error": "In our tests against HSE06 with spin–orbit coupling, r²SCAN's mean masses were 8% off for the electrons of 12 semiconductors and 13% off for the holes of nine, which were mostly too light."}, "notes": ["A carrier's mass is the harmonic mean over directions.", "The distance to the next band is the least at one k-point, among the states within 0.1 eV of the edge.", "Spin–orbit coupling on its heavy atoms can change the masses markedly.", "Coordinates of k are in the reciprocal axes of the conventional cell.", "The remaining notes are on the crystal's structure and ground state.", "In a wide-gap oxide of Ti, V, Nb, Ta, Mo or W, the gap in r²SCAN is typically 0 to 15% below the measured edge of absorption, by our tests.", "With spin–orbit coupling a gap in r²SCAN is usually too narrow, so it needn't be nearer the real one than the gap without."], "structure": {"cell": {"a": 7.405, "b": 10.488, "c": 7.466}, "sites": [["Y", "4a", 0, 0, 0], ["Y", "8g", 0.2329, 0.267, 0.25], ["Ta", "4b", 0, 0.5, 0], ["O", "4c", 0, 0.1379, 0.25], ["O", "4c", 0, 0.4342, 0.25], ["O", "4c", 0, 0.8709, 0.25], ["O", "16h", 0.1968, 0.3754, 0.532]], "relaxed_in": "r²SCAN", "starting_structure": "a calculated one from the Materials Project"}, "values": {"electron_mass_mₑ": 2.0, "electron_masses_by_direction_mₑ": {"along c": 1.1, "along b": 2.5, "along a": 4.5}, "electron_density_of_states_mass_mₑ": 4.4, "effective_density_of_conduction_states_at_300_K_per_cm3": 2.3e+20, "conduction_bottom_at": "Γ", "distance_to_the_next_conduction_band_eV": 0.0, "hole_mass_mₑ": 1.8, "hole_masses_by_direction_mₑ": {"along a": 1.0, "along c": 2.8, "along b": 2.9}, "hole_density_of_states_mass_mₑ": 2.0, "effective_density_of_valence_states_at_300_K_per_cm3": 7.2e+19, "valence_top_at": "zone-boundary point k = (0, 1, 0)", "distance_to_the_next_valence_band_eV": 0.09}, "ground_state": {"method": "r²SCAN", "program": "dft", "energy_above_hull_meV_per_atom": 0, "magnetic_order": "none"}, "run_times": {"this_property": ["r²SCAN single point with band energies, 5 runs (22 atoms, 36 k-points): from 9 s (bands at 42 k-points) to 35 s (bands at 257 k-points) on 16 vCPUs, summing to 2.2 min.", "BoltzTraP2, band interpolation and Boltzmann transport (22 atoms, 7 bands, 507 irreducible k-points): 5 s on 4 vCPUs (AMD EPYC).", "Together these used 35 vCPU-minutes."]}}